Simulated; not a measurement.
{"material": "P-6m2 TaN(11-20) on P-3m1 Ti₂O(0001)", "family": "joints between two conductors", "design": {"substrate": "Ti2O", "film": "TaN P-6m2", "fit": 1}, "method": "One abrupt interface between two stoichiometric slabs in vacuum, at 0 K, with the film strained to the substrate. Indices are on the axes of each space group's standard setting. Each crystal was relaxed beforehand in r²SCAN+rVV10 in VASP. The learned potential PET-MAD ranked its faces and endings, and with D3 chose the arrangement, and but for magnetic metals and some other magnets set the film's thinning and inner displacements and each slab's far face, which DFT holds as they are. r²SCAN+rVV10 in our DFT code (PAW, 480 eV, dipole correction) relaxed up to 6 Å on each side of the interface, and the same atoms of each slab alone, for up to three pairs of endings. The values are those of the pair with the highest work of separation less the cost of its two cuts, which is the potential's less what the bare slabs gain in DFT.", "check_against_measurements": {"summary": "The works were compared with published values for 30 pairs. The 6 pairs of solid elements, whose values rest on estimated surface energies, were 0.27 J/m² off (root mean square), but the 24 of a metal on a carbide, nitride or boride, mostly measured as liquid drops and then raised by 28% (the median by which the solid metals' calculated surface energies exceed their liquids' measured surface tensions), were 1.3 J/m² too high on average, and their differences hardly beat predicting none (1.15 against 1.26 J/m²). The work functions of 41 faces, nearly all of elements, were 0.31 eV off, and 0.11 eV too low on average. Works between other compounds, and the distance, are unchecked. About a fifth of the library was added after this comparison: most of its magnets, ordered alloys and semimetals, every crystal of over 24 atoms, and those with Pr, Nd or a noble gas.", "properties": {"work of separation": {"bar": "missed, with an error in a change of 1.18 J/m², against a bar of 0.45 and 1.44 for predicting no change", "least_change_taken_as_resolved": "1.45 J/m²"}, "contact potential": {"bar": "missed, with an error in a change of 0.41 eV, against a bar of 0.30 and 0.82 for predicting no change", "least_change_taken_as_resolved": "0.45 eV"}}}, "warnings": ["Nothing tests how far the two crystals would react in time, or whether this interface could be grown. Other faces, endings or oxygen contents can give very different values."], "substrate": {"formula": "Ti2O", "space_group": "P-3m1", "lattice_lengths_A": [2.948, 2.948, 4.814], "face": "(0001)", "cells_in_the_ending": 1, "outer_planes_before_relaxing": "Ti, Ti at 2.2 Å", "on_the_relaxed_bare_face": "each element's outermost atom lies at a depth of 0.0 Å for Ti and 3.5 Å for O", "bare_work_function_eV": 4.71}, "film": {"formula": "TaN", "space_group": "P-6m2", "lattice_lengths_A": [2.931, 2.931, 2.881], "face": "(11-20)", "cells_in_the_ending": 1, "outer_planes_before_relaxing": "TaN, TaN at 1.5 Å, TaN at 2.9 Å", "on_the_relaxed_bare_face": "each element's outermost atom lies at a depth of 0.0 Å for Ta and 0.1 Å for N", "note": "The lattice lengths are the unstrained crystal's, and the bare levels the strained film's.", "bare_work_function_eV": 4.55}, "fit": "1 cell of TaN(11-20) on 2 of Ti₂O(0001), with [0001] along [11-20], in 15.1 Å² and 34 atoms; the film is strained by +2.3% and +0.6% in the plane and −0.2% along its normal", "values": {"work_of_separation_J_per_m2": 4.93, "shortest_distance_across_A": 2.27, "contact_potential_eV": -0.16}, "standard_errors": {}, "definitions": {"work_of_separation_J_per_m2": "The energy to part the interface into two relaxed slabs, with the film still strained.", "shortest_distance_across_A": "The shortest distance between an atom of the substrate and one of the film.", "contact_potential_eV": "The film's work function less the substrate's, on the bare faces that join."}, "search": ["the learned potential PET-MAD, with D3's dispersion, relaxed 32 placings of 2 pairs of endings, and has a work of separation of 5.49 J/m² for this one", "Ti₂O ends, before relaxing and in one cell of its face, in Ti, Ti at 2.2 Å", "TaN ends, before relaxing and in one cell of its face, in TaN, TaN at 1.5 Å, TaN at 2.9 Å"], "other_endings": [], "bonding": "shortest distance across 2.27 Å (N–Ti, the film's atom first); contacts within 1.17 times their covalent radii and 0.7 Å of both atoms' shortest: N–Ti 19.9 per nm² at 2.27–2.41 Å, Ta–Ti 26.6 per nm² at 2.73–2.95 Å", "structure": {"cell_A": [[2.948, 0.0, 0.0], [0.0, 5.106, 0.0], [0.0, 0.0, 38.4]], "symbols": "O Ti Ti O Ti Ti O Ti Ti O Ti Ti O Ti Ti O Ti Ti Ta N Ta N Ta N Ta N Ta N Ta N Ta N Ta N", "substrate_atoms": 18, "positions_from_the_learned_potential_A": [[2.95, 0.0, 6.77], [2.95, 1.7, 7.65], [1.47, 0.85, 10.0], [0.0, 0.0, 11.26], [-0.0, 1.7, 12.56], [1.47, 0.85, 14.8], [2.95, 5.06, 16.1], [2.94, 1.69, 17.24], [1.47, 1.12, 19.39], [1.47, 2.56, 6.77], [1.47, 4.26, 7.65], [0.0, 3.4, 10.0], [1.47, 2.55, 11.26], [1.47, 4.26, 12.56], [2.95, 3.41, 14.79], [1.47, 2.59, 16.05], [1.47, 4.21, 17.47], [2.95, 3.52, 19.99], [2.93, 3.48, 31.63], [1.46, 4.94, 31.61], [2.94, 0.78, 30.34], [1.46, 2.48, 30.32], [2.93, 3.33, 28.83], [1.46, 5.04, 28.81], [2.93, 0.78, 27.38], [1.46, 2.47, 27.38], [2.93, 3.33, 25.91], [1.46, 5.03, 25.92], [2.94, 0.78, 24.49], [1.46, 2.48, 24.46], [2.94, 3.35, 22.96], [1.46, 5.04, 23.03], [2.94, 0.84, 21.66], [1.46, 2.48, 21.4]], "relaxed_positions_A": [[2.95, 0.0, 6.77], [2.95, 1.7, 7.65], [1.47, 0.85, 10.0], [0.0, 0.0, 11.26], [0.0, 1.7, 12.56], [1.47, 0.86, 14.79], [2.95, 5.1, 16.08], [2.94, 1.73, 17.27], [1.47, 1.09, 19.41], [1.47, 2.56, 6.77], [1.47, 4.26, 7.65], [0.0, 3.4, 10.0], [1.47, 2.55, 11.26], [1.47, 4.26, 12.56], [2.95, 3.43, 14.79], [1.47, 2.61, 16.05], [1.47, 4.22, 17.48], [2.94, 3.48, 20.02], [2.94, 3.44, 31.65], [1.47, 4.89, 31.62], [2.94, 0.73, 30.35], [1.47, 2.43, 30.34], [2.94, 3.29, 28.84], [1.47, 4.99, 28.82], [2.94, 0.73, 27.4], [1.46, 2.42, 27.39], [2.94, 3.28, 25.92], [1.47, 4.98, 25.94], [2.94, 0.73, 24.5], [1.47, 2.44, 24.47], [2.94, 3.29, 22.97], [1.47, 4.98, 23.06], [2.94, 0.77, 21.68], [1.47, 2.44, 21.4]], "largest_force_eV_per_A": 0.02}, "run_times": ["structure search with the learned potential PET-MAD and D3 (34 atoms): 107 s on 16 vCPUs (Intel Xeon).", "r²SCAN+rVV10 relaxation of a slab in our DFT code, 3 runs (16 to 34 atoms): 36 to 91 s each on 16 vCPUs (Intel Xeon).", "r²SCAN+rVV10 single point of a slab in our DFT code, 3 runs (16 to 34 atoms): 15 to 84 s each on 16 vCPUs (Intel Xeon)."]}